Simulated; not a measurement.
{"formula": "Ce2Ti2SiO9", "space_group": "C2/m", "property": "orbital make-up of the electronic states", "method": {"name": "r²SCAN+U (U = 1 eV on Ce and 1.4 eV on Ti), with Löwdin's projections of the states", "program": "dft", "known_error": "We haven't tested it with a U on an f shell, and without a U another choice of orbitals often changes a share by 10 to 60% of itself, and typically moves a centre by 0.1 eV, or by 0.3 for an early metal's d and 0.7 for a metal's p."}, "notes": ["The DFT code projects the states on free atoms' orbitals, made orthogonal by Löwdin's method, and our own script averages over energy, so counts and shares are approximate.", "A shell's centre is the mean energy of the middle 80% of its filled states, over all its element's atoms, and its marks are the means around their 10% and 90% points. Its count includes its share of the bonds, so a formally empty shell has one too.", "What a shell has below the lowest energy that is counted, as in the 2s bands of N, O and F, is left out, so its count can be short.", "Energies are from the valence-band top, and states are counted down to −12 eV. A shell may have gaps between its marks, so its centre is a mean and needn't be a level. Weight in a distant band can pull a mark far out, and the centre too.", "The U lowers the filled states of the shell that it acts on and raises the empty ones, so these figures depend on its size.", "The shares of the highest filled and the lowest empty state are means over any states that are degenerate with them. Those within 0.3 eV can differ, since a flatter band nearby can outweigh that state.", "The rest of the states lies in shells that aren't named, such as most elements' outer s, or in no orbital, as between the atoms. Most metals' empty p shells aren't projected on, so their neighbours' counts and shares take in part of that weight.", "The d shell of Ce is wide enough to take in part of the neighbours' states, so its weight in the filled states can be too high.", "These states are calculated without spin–orbit coupling, which would split Ce 4f.", "The remaining notes are on the crystal's structure and ground state.", "In our tests on UO₂, CeO₂ and CeF₃, the gap in r²SCAN+U was about 1 to 3 eV too narrow (against the measured gaps in Chen and Kaltsoyannis, J. Phys. Chem. C 126, 11426, 2022; Lukens et al., Chemical Science, 2023; and Itoh et al., Journal of Luminescence, 2009).", "r²SCAN+U can choose the wrong magnetic order, or give one to a crystal that really has none."], "caution": "The crystal's structure or ground state is in some doubt; see the notes after the results.", "values": {"filled_shells": {"Ce 5d": {"electrons_per_atom": 1.1, "centre_eV": -5.02, "lower_mark_eV": -6.8, "upper_mark_eV": -3.4}, "Ce 4f": {"electrons_per_atom": 1.2, "centre_eV": -0.42, "lower_mark_eV": -3.8, "upper_mark_eV": 0.0}, "Ti 3d": {"electrons_per_atom": 1.9, "centre_eV": -5.64, "lower_mark_eV": -7.2, "upper_mark_eV": -3.9}, "Si 3p": {"electrons_per_atom": 0.8, "centre_eV": -6.63, "lower_mark_eV": -7.6, "upper_mark_eV": -4.4}, "O 2p": {"electrons_per_atom": 4.9, "centre_eV": -4.74, "lower_mark_eV": -7.0, "upper_mark_eV": -3.1}}, "shares_within_0.3_eV_of_the_valence_band_top_percent": {"Ce 4f": 97, "O 2p": 2, "Ti 3d": 1}, "shares_within_0.3_eV_of_the_conduction_band_bottom_percent": {"Ti 3d": 80, "O 2p": 13, "Ce 4f": 2, "Ce 5d": 2, "the rest": 3}, "shares_of_the_highest_filled_state_percent": {"Ce 4f": 97, "O 2p": 2, "Ce 5d": 1}, "shares_of_the_lowest_empty_state_percent": {"Ti 3d": 81, "O 2p": 12, "Ce 5d": 2, "Ce 4f": 1, "the rest": 3}}, "structure": {"cell": {"a": 16.933, "b": 5.741, "c": 7.61, "beta": 111.17}, "sites": [["Ce", "4i", 0.1045, 0, 0.6929], ["Ce", "4i", 0.2102, 0, 0.3031], ["Ti", "4g", 0, 0.2422, 0], ["Ti", "4i", 0.4172, 0, 0.549], ["Si", "4i", 0.3371, 0, 0.0205], ["O", "4h", 0, 0.2759, 0.5], ["O", "4i", 0.0236, 0, 0.1796], ["O", "4i", 0.2427, 0, 0.8722], ["O", "4i", 0.3466, 0, 0.2391], ["O", "4i", 0.473, 0, 0.8137], ["O", "8j", 0.1183, 0.2576, 0.0154], ["O", "8j", 0.1614, 0.2586, 0.4816]], "relaxed_in": "r²SCAN+U (U = 1 eV on Ce and 1.4 eV on Ti)", "starting_structure": "a calculated one from the Materials Project"}, "ground_state": {"method": "r²SCAN+U", "program": "dft", "energy_above_hull_meV_per_atom": 1, "magnetic_order": "antiferromagnetic", "kind_of_order_is_decided_in_this_method": false}, "notes_on_the_results": {"notes": ["The remaining notes are on the crystal's structure and ground state.", "The magnetic order is undecided, since the lowest states are too close to rank with confidence.", "The electrons with a U may settle in several states, and this is the lowest that a search found in this cell."]}, "run_times": {"this_property": ["r²SCAN+U single point with density of states (28 atoms, 144 k-points, 968-point k-mesh for the density of states, spin-polarised): 8.4 min on 16 vCPUs (AMD EPYC)."]}}